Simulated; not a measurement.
{"title": "HCl turning OH into H₂O, with H₂O as the proton's relay, on hydroxylated bixbyite In₂O₃(111), with 3.4 bridging OH per nm²", "sort": "an anion's removal by an acid", "process": "chemical etching, by neutral molecules or atoms in a vacuum, with no ions, light or solvent", "equation": "*In + *OH + HCl(g) + H₂O(g) → *In–Cl + H₂O(g) + H₂O(g)", "notation": "A star marks an atom that is bound to the rest of the solid, a dot a dangling bond, and (g) one molecule or atom in the gas.", "surface": "hydroxylated bixbyite In₂O₃(111), with 3.4 bridging OH per nm².", "molecules": ["HCl, hydrogen chloride", "H₂O, water"], "series": [{"series": "A molecule parts over two of the surface's atoms (the proton's relay: H₂O; the surface: hydroxylated bixbyite In₂O₃(111), with 3.4 bridging OH per nm²; the atoms to which its halves are drawn: In and OH)", "what_changes": "the etchant", "here": "HCl"}, {"series": "A molecule parts over two of the surface's atoms (the etchant: HCl; the surface: hydroxylated bixbyite In₂O₃(111), with 3.4 bridging OH per nm²; the atoms to which its halves are drawn: In and OH)", "what_changes": "the proton's relay", "here": "H₂O"}, {"series": "A molecule parts over two of the surface's atoms (the etchant: HCl; the proton's relay: H₂O; the atoms to which its halves are drawn: a cation and OH)", "what_changes": "the surface and its site", "here": "hydroxylated bixbyite In₂O₃(111), with 3.4 bridging OH per nm²; In and OH"}], "method": {"slab": "The slab was cut from the bulk crystal, with 3 trilayers, of which the lowest is held. Water was split on it, at places that were sought with the learned potential PET-MAD and ranked in r²SCAN+rVV10. Its back has the same ending, which is held too. For this record DFT relaxed all but the 49 held atoms of the slab's 138 (In₄₈H₁₂O₇₈), in a periodic cell of 14.32 by 14.32 Å at 120° (1.78 nm²) that is 27.5 Å high. The cell's sides and the held atoms' places were set beforehand, with our DFT code, another plane-wave PAW code.", "dft": "Plane-wave PAW DFT in VASP 6.6.1, with a cutoff of 500 eV, the Γ point alone, Gaussian smearing of 0.01 eV and a dipole correction. Each gas is one molecule in a box, at the same cutoff. The PAW datasets are VASP's Cl_h, H_GW, In_d and O_GW_new, whose projectors are applied in real space on slabs. Structures were converged on r²SCAN+rVV10's own forces, to 0.03 eV/Å unless a doubt says otherwise, by our optimiser, in which a learned potential only chooses the next point. Each energy is then a single point from a fresh start, with its total moment held at a whole number. Where a closed shell on a slab had orbitals that polarise easily, or a narrow gap, a start with opposed moments was tried too, and a triplet if that won, if the gap was narrow or, in r²SCAN+rVV10, if one atom had filled and empty levels close together. A molecule with a small gap was tried at other total moments. Other methods began from r²SCAN+rVV10's moments, and on a slab kept an open shell's total. The lowest state is given, and that search can miss a lower one. The values in HSE06-D3(BJ), rev-vdW-DF2 and RPBE are such single points on r²SCAN+rVV10's structures, and not those methods' own minima or saddles. RPBE has no dispersion term, so can put a state that dispersion binds, as it does a large adsorbed molecule, far too high. Short launches in RPBE start each run, seed its spins, and print the charges of r²SCAN+rVV10's orbitals, which they then hold still. Their energies and forces, of which VASP can warn, aren't used. HSE06's exact exchange is on VASP's coarser grid (PRECFOCK = Fast), which by an estimate puts about 1% of such cases off by 0.02 to 0.05 eV, or over 10% of a small value.", "search": "Paths were searched with the potential PET-MAD (PET-MAD-S 1.6, learned from r²SCAN without spin), with D3(BJ) added. From 10 choices of reacting atoms it relaxed 175 poses with the bonds half made, tried to climb from 26 of them to saddles, and drove the bonds from 16 other starts, and found 13 paths, repeats included. The choices were of these sorts: over two bonded atoms; over two atoms that aren't bonded. One of the lowest paths was then tried in DFT. A lower path, or another reaction altogether, may exist. Any barrier between the gas and the path's start wasn't searched for in DFT. Beside those counts, a second search from 40 new starts, with another learned potential, offered DFT two further paths. The lowest product was also sought by a second search, from new starts.", "zero_point_terms": "They are harmonic, from the vibrations of 19 atoms at and around the reacting bonds, with all the others held. DFT's are from central differences of 0.03 Å, which soften the turning of an X–H, so that a free H₂'s or HF's reads up to about 200i cm⁻¹. "}, "known_errors": ["This sort of step hasn't been checked against measurements. Where 17 saddles from the same search were set against experiments, mostly for small molecules on silicon and metals, r²SCAN+rVV10's energy from the gas was off by 0.38 eV on average (70% of their mean size), and too low in 16. These checks, and any counts of repeated searches, are from calculations in our DFT code, another code. The quickest 26 of 28 steps that were searched afresh in both codes had the same sort of outcome, though in one a search found only a part of the path. Their r²SCAN+rVV10 barriers and other energies differed by a mean 0.018 eV (under 2%), and by at most 0.05 eV but for two reaction energies (0.13 and 0.28 eV), whose searches probably found different products. The other 2 weren't compared.", "In a random 44 steps with a whole barrier, a harder search from another seed moved that by a mean 0.04 eV (3%), and lowered no highest saddle by over 0.05 eV, but in two it found only a barrier 0.3 or 0.5 eV (5 or 48%) higher. Of eight with a partial or stray path, it lowered one by 1.05 eV (75% of those barriers' mean). Of 11 with no barrier, it gave a saddle in one. ", "Energies are electronic ones, extrapolated to no smearing, with no zero-point, thermal or entropy terms and no spin–orbit coupling. They hold for this slab and coverage, and the slab's size wasn't varied for this case."], "reacting_bonds": {"mechanism_searched": "The molecule's Cl goes to In. Its H goes to OH, which leaves as H₂O. The proton goes by way of H₂O, which takes it and gives up one of its own.", "site_and_mechanism": "over two bonded atoms", "bonds_to_form": ["In115–Cl139", "O141–H140", "O130–H142"], "bonds_to_break": ["Cl139–H140", "O141–H142"], "bonds_free_to_break_or_stay": ["O130–In109", "O130–In115"]}, "outcome": "No barrier was found along this path. DFT followed it downhill to the reacted state. It starts 0.60 eV below the reactants apart, with the gas's nearest atom 2.4 Å from one of the surface's. The gas can also stay whole, as the adsorbed complex, and the barrier from that is unknown. The step's largest rise is from the path's end to the products apart. Once what leaves is taken away, Cl139 moves by 1.4 Å and bonds to In109. No path with both motions was calculated, and one may rise higher.", "values": [{"quantity": "barrier from the path's start to its end", "definition": "No saddle was found, in r²SCAN+rVV10. The other methods didn't test that.", "eV": {"r²SCAN+rVV10": 0.0}}, {"quantity": "largest rise", "definition": "Each method's own largest rise from one state to a later one, between the reactants and the products, among the states that it calculated. In r²SCAN+rVV10 it's from the path's end to the products apart.", "eV": {"r²SCAN+rVV10": 1.61, "HSE06-D3(BJ)": 1.49, "rev-vdW-DF2": 1.31, "RPBE": 0.47}, "agreement": "The slab's 3 methods with dispersion span 0.30 eV, or 19% of r²SCAN+rVV10's value.", "zero_point_term_to_add_eV": {"r²SCAN+rVV10": -0.21}}, {"quantity": "adsorption energy", "definition": "The energy of the adsorbed complex less that of the reactants apart. It's negative where the gas binds, before it reacts. Only places near the reacting sites were searched.", "eV": {"r²SCAN+rVV10": -1.18, "HSE06-D3(BJ)": -1.09, "rev-vdW-DF2": -0.98, "RPBE": -0.19}, "agreement": "The slab's 3 methods with dispersion agree on the sign, and span 0.20 eV, or 17% of r²SCAN+rVV10's value. RPBE, without dispersion, has the same sign as r²SCAN+rVV10.", "zero_point_term_to_add_eV": {"r²SCAN+rVV10": 0.17}}, {"quantity": "reaction energy", "definition": "The energy of the products apart less that of the reactants apart. It's negative where the step releases energy. The surface after was relaxed from this path's end, and may not be in its lowest form.", "eV": {"r²SCAN+rVV10": -1.03, "HSE06-D3(BJ)": -1.16, "rev-vdW-DF2": -0.95, "RPBE": -0.85}, "agreement": "The slab's 3 methods with dispersion agree on the sign, and span 0.21 eV, or 20% of r²SCAN+rVV10's value. RPBE, without dispersion, has the same sign as r²SCAN+rVV10.", "zero_point_term_to_add_eV": {"r²SCAN+rVV10": 0.07}}, {"quantity": "reaction energy before anything leaves", "definition": "The energy of the path's end less that of the reactants apart.", "eV": {"r²SCAN+rVV10": -2.64, "HSE06-D3(BJ)": -2.65, "rev-vdW-DF2": -2.26, "RPBE": -1.32}, "agreement": "The slab's 3 methods with dispersion agree on the sign, and span 0.39 eV, or 15% of r²SCAN+rVV10's value. RPBE, without dispersion, has the same sign as r²SCAN+rVV10.", "zero_point_term_to_add_eV": {"r²SCAN+rVV10": 0.28}}, {"quantity": "desorption energy of what leaves", "definition": "The energy of the products apart less that of the path's end. It includes the surface's relaxation afterwards, and no barrier to it was searched for.", "eV": {"r²SCAN+rVV10": 1.61, "HSE06-D3(BJ)": 1.49, "rev-vdW-DF2": 1.31, "RPBE": 0.47}, "agreement": "The slab's 3 methods with dispersion agree on the sign, and span 0.30 eV, or 19% of r²SCAN+rVV10's value. RPBE, without dispersion, has the same sign as r²SCAN+rVV10.", "zero_point_term_to_add_eV": {"r²SCAN+rVV10": -0.21}}], "notes": ["A separate search over sites and conformers found no product of this equation alone that lies more than 0.05 eV below this path's."], "states": {"about": "All of these are r²SCAN+rVV10's, unless a key names another method. An atom's number is its place in the cell, and a bonded neighbour is any atom within about 1.3 times the sum of the covalent radii, which at a saddle can be a mere contact. Energies count from the surface before the step, with any arriving gas far away. Stiff vibrations are the harmonic ones above 1300 cm⁻¹, of the atoms around the reacting bonds alone. A slab's gap and edges are those of the whole thin slab at its k-points, surface states and underside included, so they aren't the material's own. Where a molecule has no bound empty level, its LUMO is a state of its box. The dipole is the whole cell's, and is positive where its positive end is on top. Bader's charges are from VASP's smooth valence density, in basins that critic2 found, and in tests lay up to 0.23 e from those of our DFT code (about 6% of Si's, and 10% of H's). ", "in_order": [{"state": "the surface before the step", "is": "a minimum", "lengths_Å": {"O130–In109": 2.29, "O130–In115": 2.25}, "stiff_vibrations_per_cm": [3790, 3809], "bonded_neighbours_Å": {"In109": "O118 2.16, O95 2.17, O122 2.21, O84 2.25, O99 2.27, O130 2.29", "In115": "O95 2.09, O96 2.15, O124 2.17, O130 2.25, O92 2.28, O128 2.31", "O130": "H138 0.96, In115 2.25, In109 2.29"}, "bader_charges_e": {"In109": 1.94, "In115": 1.95, "O130": -1.32}, "gap_eV": {"r²SCAN+rVV10": 1.73, "HSE06-D3(BJ)": 2.7}, "band_edges_from_the_vacuum_eV": {"r²SCAN+rVV10": {"highest_filled": -5.77, "lowest_empty": -4.04}, "HSE06-D3(BJ)": {"highest_filled": -6.47, "lowest_empty": -3.77}}, "dipole_e_Å": -0.02}, {"state": "the first arriving gas", "is": "a molecule of HCl", "lengths_Å": {"Cl139–H140": 1.28}, "stiff_vibrations_per_cm": [2979], "bonded_neighbours_Å": {"Cl139": "H140 1.28", "H140": "Cl139 1.28"}, "bader_charges_e": {"Cl139": -0.3, "H140": 0.3}, "homo_lumo_gap_eV": {"r²SCAN+rVV10": 7.79, "HSE06-D3(BJ)": 8.3}}, {"state": "the second arriving gas", "is": "a molecule of H₂O", "lengths_Å": {"O141–H142": 0.96}, "stiff_vibrations_per_cm": [1629, 3778, 3882], "bonded_neighbours_Å": {"O141": "H142 0.96, H143 0.96", "H142": "O141 0.96"}, "bader_charges_e": {"O141": -1.25, "H142": 0.62}, "homo_lumo_gap_eV": {"r²SCAN+rVV10": 7.19, "HSE06-D3(BJ)": 7.95}}, {"state": "the adsorbed complex", "is": "a minimum off the path, the lowest that was found with the gas whole, which may lie at another site", "energy_eV": -1.18, "lengths_Å": {"O141–H140": 1.76, "Cl139–H140": 1.31, "O141–H142": 1.0, "O141–In112": 2.46, "H142–O131": 1.72}, "stiff_vibrations_per_cm": [1650, 2531, 3132, 3537, 3791, 3803], "bonded_neighbours_Å": {"In112": "O87 2.14, O121 2.14, O123 2.14, O125 2.20, O93 2.34, O141 2.46", "O131": "H136 0.96, In116 2.33, In111 2.36", "Cl139": "H140 1.31", "H140": "Cl139 1.31", "O141": "H143 0.98, H142 1.00, In112 2.46", "H142": "O141 1.00"}, "bader_charges_e": {"In112": 1.91, "O131": -1.31, "Cl139": -0.44, "H140": 0.41, "O141": -1.35, "H142": 0.68, "sum over the atoms from the gas": -0.01}, "gap_eV": {"r²SCAN+rVV10": 1.73, "HSE06-D3(BJ)": 2.7}, "dipole_e_Å": -0.29, "other_bonds_since_the_reactants": "In112–O141 formed"}, {"state": "the path's start", "is": "no minimum, but the point from which DFT's free relaxation began, as the potential's search placed it", "energy_eV": -0.6, "lengths_Å": {"In115–Cl139": 5.42, "O141–H140": 1.67, "O130–H142": 2.58, "Cl139–H140": 1.33, "O141–H142": 0.97, "O130–In109": 2.39, "O130–In115": 2.28}}, {"state": "the path's end", "is": "a minimum", "energy_eV": -2.64, "lengths_Å": {"In115–Cl139": 2.6, "O141–H140": 0.98, "O130–H142": 0.96, "Cl139–H140": 2.14, "O141–H142": 3.1, "O130–In109": 2.27, "O130–In115": 4.17}, "stiff_vibrations_per_cm": [1563, 1654, 3325, 3342, 3414, 3759, 3793], "bonded_neighbours_Å": {"In109": "O118 2.13, O95 2.15, O122 2.18, O84 2.19, O130 2.27, O99 2.30", "In115": "O95 2.11, O96 2.16, O124 2.17, O92 2.21, O128 2.36, Cl139 2.60", "O130": "H142 0.96, H138 0.98, In109 2.27", "Cl139": "In115 2.60", "H140": "O141 0.98", "O141": "H140 0.98, H143 0.99, In104 2.33", "H142": "O130 0.96"}, "bader_charges_e": {"In109": 1.95, "In115": 1.9, "O130": -1.31, "Cl139": -0.7, "H140": 0.66, "O141": -1.34, "H142": 0.67}, "gap_eV": {"r²SCAN+rVV10": 1.77, "HSE06-D3(BJ)": 2.73}, "dipole_e_Å": -0.32, "other_bonds_since_the_reactants": "In104–O141 formed"}, {"state": "the surface after the step", "is": "a minimum", "lengths_Å": {"In115–Cl139": 2.63}, "stiff_vibrations_per_cm": [3788], "bonded_neighbours_Å": {"In109": "O118 2.13, O95 2.15, O122 2.19, O84 2.22, O99 2.28, Cl139 2.79", "In115": "O95 2.10, O96 2.15, O124 2.16, O92 2.24, O128 2.29, Cl139 2.63", "Cl139": "In115 2.63, In109 2.79"}, "bader_charges_e": {"In109": 1.91, "In115": 1.91, "Cl139": -0.69}, "gap_eV": {"r²SCAN+rVV10": 1.75, "HSE06-D3(BJ)": 2.72}, "band_edges_from_the_vacuum_eV": {"r²SCAN+rVV10": {"highest_filled": -6.11, "lowest_empty": -4.36}, "HSE06-D3(BJ)": {"highest_filled": -6.82, "lowest_empty": -4.1}}, "dipole_e_Å": -0.35, "other_bonds_since_the_reactants": "In109–Cl139 formed"}, {"state": "the first leaving gas", "is": "a molecule of H₂O", "lengths_Å": {"O130–H142": 0.96}, "stiff_vibrations_per_cm": [1635, 3783, 3887], "bonded_neighbours_Å": {"O130": "H138 0.96, H142 0.96", "H142": "O130 0.96"}, "bader_charges_e": {"O130": -1.24, "H142": 0.62}, "homo_lumo_gap_eV": {"r²SCAN+rVV10": 7.19, "HSE06-D3(BJ)": 7.95}}, {"state": "the second leaving gas", "is": "a molecule of H₂O", "lengths_Å": {"O141–H140": 0.96}, "stiff_vibrations_per_cm": [1629, 3778, 3882], "bonded_neighbours_Å": {"H140": "O141 0.96", "O141": "H140 0.96, H143 0.96"}, "bader_charges_e": {"H140": 0.6, "O141": -1.21}, "homo_lumo_gap_eV": {"r²SCAN+rVV10": 7.2, "HSE06-D3(BJ)": 7.95}}]}, "structures": {"about": "Positions in Å of the reacting groups and the atoms that hold them, with the vacuum along +z. The minima and saddles are r²SCAN+rVV10's. The slab is periodic in its plane, so two bonded atoms may be printed a cell apart.", "the path's start": "O84 6.88 0.04 12.16; O92 12.64 0.94 13.35; O95 9.14 0.83 13.50; O96 10.76 -1.74 13.55; O99 7.56 -2.19 13.90; In104 9.28 -3.35 13.98; In109 7.34 0.00 14.37; In115 10.84 0.18 14.53; O118 5.38 -0.79 14.82; O122 7.07 2.12 14.95; O124 10.88 2.28 15.09; O128 12.63 -0.94 15.46; O130 9.12 -0.33 15.93; H138 9.04 0.44 16.51; Cl139 12.94 -0.56 19.46; H140 11.64 -0.83 19.41; O141 10.01 -1.17 19.25; H142 9.68 -1.05 18.35; H143 9.45 -0.63 19.82", "the path's end": "O84 6.86 0.08 12.15; O92 12.69 0.94 13.31; O95 9.07 0.72 13.71; O96 10.76 -1.74 13.56; O99 7.48 -2.13 13.83; In104 9.23 -3.29 14.03; In109 7.11 0.08 14.32; In115 10.97 0.20 14.48; O118 5.25 -0.83 14.82; O122 7.01 2.19 14.87; O124 10.92 2.32 14.98; O128 12.78 -1.02 15.36; O130 7.38 -0.28 16.54; H138 8.31 -0.33 16.86; Cl139 10.33 -0.33 16.95; H140 9.54 -2.29 16.64; O141 9.21 -3.17 16.35; H142 6.93 -1.10 16.76; H143 10.03 -3.71 16.27"}, "run_times": ["search for the step's paths with the learned potential PET-MAD and D3(BJ) (143 atoms): 6,954 s on 16 vCPUs (AMD EPYC).", "starts for a second search with the learned potential PET-MAD and D3(BJ) (143 atoms): 404 s on 8 vCPUs (AMD EPYC).", "searches for saddles and their ends with a learned potential, and not DFT (143 atoms): 162 s on one shared H100.", "single points on a second search's paths with the learned potential PET-MAD and D3(BJ) (143 atoms): 255 s on 4 vCPUs (Intel Xeon).", "r²SCAN+rVV10 relaxation in VASP, with the learned potential PET-MAD choosing the steps, 12 runs (137 to 143 atoms): 793 to 3,201 s each on 32 vCPUs (AMD EPYC, Intel Xeon).", "r²SCAN+rVV10 single point in VASP, after a rough start in RPBE, 14 runs (137 to 143 atoms): 543 to 1,031 s each on 32 vCPUs (AMD EPYC, Intel Xeon).", "r²SCAN+rVV10 relaxation of a molecule in VASP, with the learned potential PET-MAD choosing the steps, 4 runs (2 to 3 atoms): 57 to 80 s each on 8 vCPUs (AMD EPYC).", "r²SCAN+rVV10 single point of a molecule in VASP, after a rough start in RPBE, 4 runs (2 to 3 atoms): 90 to 93 s each on 8 vCPUs (AMD EPYC).", "r²SCAN+rVV10 search for saddles and their ends in VASP, with the learned potential PET-MAD choosing the steps (143 atoms): 10,355 s on 32 vCPUs (AMD EPYC).", "search for the lowest product with the learned potential PET-MAD and D3(BJ), 2 runs (140 to 143 atoms): 218 to 238 s each on 16 vCPUs (Intel Xeon).", "first guesses at the step's saddles with the learned potential PET-MAD and D3(BJ) (140 atoms): 212 s on 16 vCPUs (Intel Xeon).", "relaxations with a learned potential, and not DFT (137 atoms): 25 s on one shared H100.", "checks of the proposed structures with the learned potential PET-MAD and D3(BJ) (140 atoms): 32 s on 8 vCPUs (AMD EPYC).", "relaxations with the learned potential PET-MAD and D3(BJ) (137 atoms): 55 s on 8 vCPUs (Intel Xeon).", "rev-vdW-DF2 single point of a molecule in VASP, after a rough start in RPBE, 4 runs (2 to 3 atoms): 33 to 48 s each on 8 vCPUs (AMD EPYC, Intel Xeon).", "RPBE single point of a molecule in VASP, after a rough start in RPBE, 4 runs (2 to 3 atoms): 15 to 26 s each on 8 vCPUs (AMD EPYC, Intel Xeon).", "HSE06-D3(BJ) single point of a molecule in VASP, after a rough start in RPBE, 4 runs (2 to 3 atoms): 24 to 37 s each on 8 vCPUs (AMD EPYC, Intel Xeon).", "rev-vdW-DF2 single point in VASP, after a rough start in RPBE, 4 runs (137 to 143 atoms): 777 to 1,381 s each on 16 vCPUs (AMD EPYC, Intel Xeon).", "RPBE single point in VASP, after a rough start in RPBE, 4 runs (137 to 143 atoms): 332 to 731 s each on 16 vCPUs (AMD EPYC, Intel Xeon).", "HSE06-D3(BJ) single point in VASP, after a rough start in RPBE, 4 runs (137 to 143 atoms): 1,312 to 3,721 s each on 32 vCPUs (AMD EPYC, Intel Xeon).", "r²SCAN+rVV10 force constants by finite differences in VASP, 4 runs (137 to 143 atoms): 24,014 to 29,543 s each on 32 vCPUs (AMD EPYC, Intel Xeon).", "r²SCAN+rVV10 force constants by finite differences in VASP, 4 runs (2 to 3 atoms): 359 to 425 s each on 8 vCPUs (AMD EPYC, Intel Xeon)."]}